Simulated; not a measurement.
{"formula": "GaSb", "space_group": "F-43m", "property": "a dopant's or impurity's charge states, levels and formation energy", "of": {"defect": "interstitial Si"}, "series": ["Guests between the atoms in GaSb (F-43m)", "Si between the atoms in different crystals"], "results": {"r²SCAN+rVV10": {"method": {"name": "r²SCAN+rVV10 supercell at one k-point, searched from several starting structures in PBEsol, with more supplied afterwards, corrected for its size, and set against HSE06's band edges, with the energies of the states that are stable or nearly so from a larger supercell of 128 atoms at four k-points", "program": "VASP 6.6.1 for the supercells and the alignment of the band edges, and our DFT code for the host's permittivities, gap in HSE06 and competing phases, with our own scripts for the search, the relaxations and the size correction", "known_error": "As it's run here, against 10 measured levels of interstitials (all in Si or Ge), this method was 0.08 eV off on average, or 7% of the gap (18% at worst), where guessing mid-gap is 27% off. Any that it didn't find in the gap (2) count as at its edge. That passed our mark. The tests of the method as it's run here weren't blind: the calculation, and our rules for which values count, were refined after results on those cases had been seen, though nothing was fitted to them. Formation energies were checked only for 8 interstitial 3d metals in Si, and were 0.43 eV (16%) from measured ones on average, and mostly too low.", "formation_energies": "They are VASP's, all lowered by 0.04 eV, which is our DFT code's difference from it on single points at a charge of +2, each with its own elements. That is because VASP's PAW files here are lighter."}, "values": {"host_band_gap_in_HSE06_eV": 0.88, "stable_charges": [2, 0, -2], "further_charges_may_be_stable": true, "transition_levels": [{"charges": "+2/0", "above_valence_band_eV": 0.76, "below_conduction_band_eV": 0.12}, {"charges": "0/-2", "above_valence_band_eV": 0.83, "below_conduction_band_eV": 0.05}], "formation_energy_with_fermi_level_at_valence_band_top_eV": {"+2": 2.19, "0": 3.71, "-1": 4.58, "-2": 5.37}, "formation_energy_with_fermi_level_in_mid_gap_eV": 3.07, "growth_for_these_energies": {"favours_the_defect": "most", "chemical_potentials_from_elements_at_0_K_eV": {"Si": 0.0}, "in_equilibrium_with": ["elemental Si"]}}, "bader_charges": {"method": "Bader's partition of r²SCAN+rVV10's density in our DFT code, on VASP's structures and spins, in units of e. They are usually much smaller than formal charges.", "by_the_cell's_charge": {"+2": {"guest": 0.16, "nearest_neighbours": [{"element": "Ga", "count": 1, "mean_charge": 0.23, "in_the_perfect_crystal": 0.37}, {"element": "Sb", "count": 4, "mean_charge": -0.25, "in_the_perfect_crystal": -0.37}]}, "0": {"nearest_neighbours": [{"element": "Ga", "count": 4, "mean_charge": 0.35, "in_the_perfect_crystal": 0.37}, {"element": "Sb", "count": 3, "mean_charge": -0.32, "in_the_perfect_crystal": -0.37}]}, "−2": {"guest": -0.17, "nearest_neighbours": [{"element": "Ga", "count": 4, "mean_charge": 0.28, "in_the_perfect_crystal": 0.37}]}}}, "second_code": {"method": "Our DFT code repeated the stable states in r²SCAN+rVV10 as single points on VASP's structures and spins, with its own PAW files and its own energies of the elements. It then searched each for a lower electronic state, with the spin free and the atoms held. The structures, the band edges, any change in a larger supercell and any hydrogen-like estimate are taken from the first calculation, so those aren't checked.", "levels_above_valence_band": {"(+2/0)": {"VASP_eV": 0.76, "dft_eV": 0.76, "difference_as_percent_of_the_gap": 0.7}, "(0/−2)": {"VASP_eV": 0.83, "dft_eV": 0.84, "difference_as_percent_of_the_gap": 1.1}}, "formation_energy_from_the_elements_in_mid_gap": {"VASP_eV": 3.11, "dft_eV": 3.07, "difference_as_percent": -1.1}, "search_by_charge": {"+2": "It found no state more than 0.05 eV lower.", "0": "It found no state more than 0.05 eV lower.", "−2": "It found no state more than 0.05 eV lower."}}, "g0w0": {"method": "Our DFT code ran G₀W₀ from r²SCAN, without spin–orbit coupling, on the host's own cell, with a k-mesh of 4×4×4, and on the defect's closed shells, with the supercell's 54 sites and one k-point. A closed shell's quasiparticle gives the level with the atoms held, and our own code corrects that for the cell's size, taking its charge as a point. VASP's energy of the relaxation that follows is added where an electron leaves, and subtracted where one arrives. A level that takes several electrons at once is the mean of its steps. These levels weren't converged in the cell's size or checked against measurements, and a d or f level can depend strongly on the functional from which G₀W₀ starts.", "host's_gap_eV": 0.86, "levels": {"(+2/0)": {"r²SCAN+rVV10's_level_as_percent_of_HSE06's_gap": 86, "G₀W₀'s_level_above_its_valence_band_eV": 0.8, "as_percent_of_its_gap": 93, "steps": [{"from_charge": 2, "to_charge": 1, "G₀W₀'s_level_with_the_atoms_held_eV": 0.96, "r²SCAN+rVV10's_relaxation_energy_eV": 0.1, "doubt": "Relaxed from its copy nearest the initial structure, the final state lies 0.24 eV higher in this supercell, so the relaxation energy is unsure by at least that difference.", "change_in_a_larger_supercell_eV": 0.1}, {"from_charge": 0, "to_charge": 1, "G₀W₀'s_level_with_the_atoms_held_eV": 0.12}]}}}}, "HSE06": {"method": {"name": "HSE06 supercell at one k-point, with the atoms relaxed from where r²SCAN+rVV10 left them after a search in PBEsol, and from the structures that were supplied afterwards, and corrected for its size, with r²SCAN+rVV10's changes of energy in a larger supercell of 128 atoms at four k-points", "program": "Our DFT code, after the semilocal runs in VASP 6.6.1, with our own scripts for the search, the relaxations and the size correction", "known_error": "As it's run here, against 9 measured levels of interstitials (all in Si or Ge), this method was 0.13 eV off on average, or 12% of the gap (28% at worst), where guessing mid-gap is 26% off. Any that it didn't find in the gap (2) count as at its edge. That missed our pass mark, since it lacked over a fifth of the levels. It gave no value for 1 more. The tests of the method as it's run here weren't blind: the calculation, and our rules for which values count, were refined after results on those cases had been seen, though nothing was fitted to them."}, "values": {"host_band_gap_eV": 0.88, "stable_charges": [2, 0, -2], "further_charges_may_be_stable": true, "transition_levels": [{"charges": "+2/0", "above_valence_band_eV": 0.79, "below_conduction_band_eV": 0.09}, {"charges": "0/-2", "above_valence_band_eV": 0.85, "below_conduction_band_eV": 0.03}]}}, "DD-RSH-CAM": {"method": {"name": "DD-RSH-CAM supercell at one k-point, with the atoms relaxed from where r²SCAN+rVV10 left them after a search in PBEsol, and from the structures that were supplied afterwards, and corrected for its size, with r²SCAN+rVV10's changes of energy in a larger supercell of 128 atoms at four k-points", "program": "Our DFT code, after the semilocal runs in VASP 6.6.1, with our own scripts for the search, the relaxations and the size correction", "known_error": "As it's run here, against 9 measured levels of interstitials (all in Si or Ge), this method was 0.23 eV off on average, or 20% of the gap (54% at worst), and mostly too high, where guessing mid-gap is 26% off. Any that it didn't find in the gap (2) count as at its edge. That missed our pass mark, since it lacked over a fifth of the levels. It gave no value for 1 more. The tests of the method as it's run here weren't blind: the calculation, and our rules for which values count, were refined after results on those cases had been seen, though nothing was fitted to them."}, "values": {"host_band_gap_eV": 1.01, "stable_charges": [2, 0, -2], "further_charges_may_be_stable": true, "transition_levels": [{"charges": "+2/0", "above_valence_band_eV": 0.74, "below_conduction_band_eV": 0.27}, {"charges": "0/-2", "above_valence_band_eV": 0.86}]}}}, "formation_energy_from_the_elements_in_mid_gap": {"about": "The guest comes from its element at 0 K, and any atom that it replaces returns to its own, so no compound limits their chemical potentials. The Fermi level is in the middle of HSE06's gap, and each method has its own lowest charge there. The elements have r²SCAN's structures and magnetic orders in each method, but for weak moments and moves worth under 0.05 eV, and any change that r²SCAN found in a larger supercell is added in each. Unless it's noted otherwise, the r²SCAN and rev-vdW-DF2 values are VASP's, shifted by our DFT code's difference from it on single points in r²SCAN. The HSE06 value comes from the same code and supercells as its levels, with no dispersion forces. The rev-vdW-DF2 value comes from single points in VASP on r²SCAN's structures and spins, at each charge within 0.5 eV of the lowest in r²SCAN. HSE06's and rev-vdW-DF2's formation energies haven't been checked against measurements.", "r²SCAN+rVV10": {"program": "VASP, shifted towards our DFT code", "charge": 2, "energy_eV": 3.07}, "HSE06": {"program": "our DFT code", "charge": 2, "energy_eV": 3.17, "by_charge_with_fermi_level_at_valence_band_top_eV": {"+2": 2.29, "0": 3.87, "−2": 5.57}}, "rev-vdW-DF2": {"program": "VASP, shifted towards our DFT code", "charge": 2, "energy_eV": 2.73}, "agreement": {"on_the_sign": "they agree", "spread_eV": 0.44, "spread_as_percent_of_the_mean_size": 15}}, "explaining_quantities": {"about": "These are for the first supercell, and the charges that came out stable, except those whose energy is only an estimate. Each functional relaxes from the last one's structure, and stops once it's predicted to gain under 8 meV more (16 in r²SCAN, after its first step), so distances may be a few hundredths of an Å off its own minimum, or still the last one's. One k-point can split bonds that should be equal, by as much as 6% for a soft centre in a narrow gap, and so a splitting of that size doesn't show a real distortion. A guest's move off its site may be false too. Orbitals are Kohn–Sham ones at the supercell's one k-point, which misses the band edges, and count from that functional's own valence-band top with no correction for the cell's charge, so they aren't transition levels. The nearest atoms needn't all be bonded.", "host_band_edges_on_r²SCAN+rVV10's_structure_with_the_mean_potentials_aligned": {"r²SCAN+rVV10": {"valence_band_top_eV": 0.0, "conduction_band_bottom_eV": 0.5}, "HSE06": {"valence_band_top_eV": -0.2, "conduction_band_bottom_eV": 0.67}}, "host_static_permittivity_in_r²SCAN_principal_values": [16.3, 16.3, 16.3], "r²SCAN+rVV10": {"moments_and_shares": "within VASP's atomic spheres", "by_charge": {"+2": {"nearest_atoms_Å": {"Sb": [2.65, 2.66, 2.66, 2.66], "Ga": [2.72]}, "largest_move_of_a_host_atom_Å": 2.74, "the_cell's_moment_μB": 0, "highest_filled_orbital": {"eV": -0.24, "percent_on_the_guest": 0}, "lowest_empty_orbital": {"eV": 0.93, "percent_on_the_guest": 8}}, "0": {"nearest_atoms_Å": {"Ga": [2.51, 2.7, 2.75, 2.82], "Sb": [2.61, 2.62, 2.65]}, "largest_move_of_a_host_atom_Å": 1.26, "the_cell's_moment_μB": 0, "highest_filled_orbital": {"eV": -0.01, "percent_on_the_guest": 23}, "lowest_empty_orbital": {"eV": 1.11, "percent_on_the_guest": 4}}, "-2": {"no_atom_moved_in_this_functional": true, "nearest_atoms_Å": {"Ga": [2.36, 2.38, 2.41, 2.43]}, "largest_move_of_a_host_atom_Å": 4.23, "the_cell's_moment_μB": 0, "highest_filled_orbital": {"percent_on_the_guest": 2}, "lowest_empty_orbital": {"eV": 1.18, "percent_on_the_guest": 1}}}}, "HSE06": {"moments_and_shares": "Hirshfeld's and Voronoi's, in our DFT code", "by_charge": {"+2": {"nearest_atoms_Å": {"Sb": [2.63, 2.65, 2.65, 2.65], "Ga": [2.73]}, "largest_move_of_a_host_atom_Å": 2.74, "the_cell's_moment_μB": 0, "highest_filled_orbital": {"eV": -0.3, "percent_on_the_guest": 1}, "lowest_empty_orbital": {"eV": 1.32, "percent_on_the_guest": 8}}, "0": {"nearest_atoms_Å": {"Ga": [2.52, 2.72, 2.75, 2.82], "Sb": [2.6, 2.62, 2.64]}, "largest_move_of_a_host_atom_Å": 1.29, "the_cell's_moment_μB": 0, "highest_filled_orbital": {"eV": 0.04, "percent_on_the_guest": 25}, "lowest_empty_orbital": {"eV": 1.5, "percent_on_the_guest": 5}}, "-2": {"nearest_atoms_Å": {"Ga": [2.37, 2.38, 2.41, 2.43]}, "largest_move_of_a_host_atom_Å": 4.24, "the_cell's_moment_μB": 0, "highest_filled_orbital": {"eV": 0.47, "percent_on_the_guest": 2}, "lowest_empty_orbital": {"eV": 1.58, "percent_on_the_guest": 1}}}}, "DD-RSH-CAM": {"moments_and_shares": "Hirshfeld's and Voronoi's, in our DFT code", "by_charge": {"+2": {"nearest_atoms_Å": {"Sb": [2.62, 2.64, 2.64, 2.65], "Ga": [2.73]}, "largest_move_of_a_host_atom_Å": 2.74, "the_cell's_moment_μB": 0, "highest_filled_orbital": {"eV": -0.27, "percent_on_the_guest": 1}, "lowest_empty_orbital": {"eV": 1.29, "percent_on_the_guest": 10}}, "0": {"nearest_atoms_Å": {"Ga": [2.52, 2.72, 2.75, 2.82], "Sb": [2.6, 2.62, 2.64]}, "largest_move_of_a_host_atom_Å": 1.29, "the_cell's_moment_μB": 0, "highest_filled_orbital": {"eV": 0.03, "percent_on_the_guest": 25}, "lowest_empty_orbital": {"eV": 1.47, "percent_on_the_guest": 5}}, "-2": {"nearest_atoms_Å": {"Ga": [2.37, 2.38, 2.41, 2.43]}, "largest_move_of_a_host_atom_Å": 4.25, "the_cell's_moment_μB": 0, "highest_filled_orbital": {"percent_on_the_guest": 2}, "lowest_empty_orbital": {"eV": 1.58, "percent_on_the_guest": 1}}}}}, "structure": {"host": {"relaxed_in": "r²SCAN+rVV10", "relaxed_by": "our DFT code", "cell": {"a": 6.105}, "sites": [["Ga", "4a", 0, 0, 0], ["Sb", "4c", 0.25, 0.25, 0.25]], "starting_structure": "a calculated one from the Materials Project"}, "defect_in_r²SCAN+rVV10": {"supercell_vectors_Å": [[9.157, 0.0, -9.157], [0.0, 9.157, -9.157], [9.157, 9.157, 0.0]], "the_16_nearest_atoms_from_the_guest_by_charge_Å": {"+2": [["Sb", -1.53, -1.51, 1.54], ["Sb", 1.51, -1.59, -1.51], ["Sb", 1.51, 1.51, 1.59], ["Sb", -1.59, 1.51, -1.52], ["Ga", 1.57, 1.56, -1.59], ["Ga", -3.04, 0.04, 3.05], ["Ga", -3.05, -3.04, -0.02], ["Ga", 0.02, -3.04, 3.06], ["Ga", -0.07, -3.09, -3.06], ["Ga", 3.06, -3.1, 0.06], ["Ga", -3.1, 3.06, 0.06], ["Ga", -0.06, 3.06, 3.1], ["Ga", -3.1, -0.06, -3.06], ["Ga", 3.06, -0.06, 3.1], ["Ga", 3.11, -0.08, -3.12], ["Ga", 3.12, 3.11, 0.08]], "0": [["Ga", 1.46, 1.45, 1.44], ["Sb", 0.66, -2.45, 0.6], ["Sb", -2.45, 0.71, 0.62], ["Sb", 0.65, 0.71, -2.47], ["Ga", -0.98, -0.95, 2.32], ["Ga", 2.36, -0.94, -1.04], ["Ga", -0.98, 2.44, -1.01], ["Sb", 0.59, 0.6, 3.76], ["Sb", 3.78, 0.61, 0.54], ["Sb", 0.62, 3.8, 0.6], ["Sb", -2.37, -2.33, -2.41], ["Ga", -3.94, -0.85, -0.91], ["Ga", -0.89, -3.93, -0.93], ["Ga", -0.88, -0.83, -3.98], ["Ga", 2.24, -3.92, 2.21], ["Ga", -3.94, 2.27, 2.24]], "-2": [["Ga", -1.45, -1.27, -1.37], ["Ga", -1.47, 1.28, 1.36], ["Ga", 1.37, 1.37, -1.43], ["Ga", 1.35, -1.49, 1.36], ["Sb", -0.13, 2.87, 2.93], ["Sb", 2.99, 2.96, -0.05], ["Sb", 2.97, -0.12, 2.99], ["Sb", -3.08, 2.92, -0.02], ["Sb", 2.99, -0.02, -3.02], ["Sb", -0.02, 2.97, -3.06], ["Sb", 2.96, -3.1, -0.04], ["Sb", -3.09, -0.06, 3.0], ["Sb", -0.05, -3.11, 2.97], ["Sb", -1.09, -3.65, -2.09], ["Sb", -3.06, -0.09, -3.08], ["Sb", -3.12, -3.07, 0.01]]}}}, "notes": {"on all the methods": ["Charges from +4 to −2 were calculated, in a supercell of 54 atoms whose images lie 12.9 Å apart. There, at one mean-value k-point, away from Γ, VASP relaxed 110 defect structures with PBEsol, and then, with r²SCAN+rVV10, the best at each charge that the defect held. A relaxation stops, often at its first step in the second functional, once it is predicted to gain under 4 meV more in the first or 8 meV in the second (16 after its first step), and that gain is counted. One that runs out of steps may have up to 50 meV left. The size correction (after Kumagai and Oba) uses a static permittivity of 16.3. Across a direct gap of only 0.53 eV that permittivity may be too large, and so the correction too small. Of the structures in PBEsol, 60 began from random places, at charges of +2, +1, 0, −1 and −2. Where PBEsol left other forms near the best there, the lowest few were relaxed in r²SCAN+rVV10 too. Last, four in PBEsol began from the best structure of a nearby charge. That stage, with its finds carried to nearby charges, lowered the first supercell's own state by 0.07 eV at +1 and 0.25 eV at 0. Since the first supercell's size can decide between close structures, seven more of them, at charges of +1, 0 and −1, were relaxed in r²SCAN+rVV10 in a larger one too. No clearly lower state came of that. After all that, two more structures were supplied, since other runs of ours suggested a lower state or a further stable charge. At +2 there was one that we had reached by relaxations, at this charge or others, from a structure that a separate search of ours by DFT had found for the same defect in another supercell. At −2 there was one that we had reached by relaxations, at this charge or others, from a starting structure with the guest in a host atom's place and that atom beside it. Each was relaxed in r²SCAN+rVV10 in the first supercell and, if it was sound there, in the larger one, which decides. That lowered r²SCAN+rVV10's own state by 0.33 eV at +2 and 0.35 eV at −2. Each form that we had reached so was also tried in PBEsol at any nearby charge where it seemed promising, and only the best were supplied.", "That near the conduction-band bottom, and at so high a charge, (0/−2) may not lie in the gap at all, given the error of the correction for the cell's size.", "But for what was supplied, only its likeliest places and some random ones were calculated, so a lower one may have been missed.", "A guest that takes a host atom's site, and leaves that atom between the others, can count as this defect too, but the search often misses such forms. The values aren't compared with those of the two as separate defects, which may cost less.", "At a charge of +2 it has in effect taken one Ga's site in the first supercell, so the atom without a site is the host's.", "At a charge of −2 it has in effect taken one Sb's site in the first supercell, so the atom without a site is the host's.", "Only the nearest neighbours are listed, so longer bonds may be left out.", "Every value leaves out spin–orbit coupling, which in r²SCAN+rVV10 narrows the host's gap by 0.22 eV (42%).", "The host was relaxed with its symmetry kept. On a coarser k-mesh that both codes took, VASP's gap with the supercell's PAW files differs from our DFT code's in HSE06 by +0.007 eV (+0.8%), and in DD-RSH-CAM by +0.060 eV (+5.9%). The conduction-band bottom is set by our DFT code's gap, so depths below it from VASP's cells would change by as much against VASP's own.", "DD-RSH-CAM's share of exact exchange comes from the electronic permittivity in r²SCAN, and wasn't made self-consistent. Fitted to the screening in the random-phase approximation on r²SCAN's bands, its inverse range is 1.16 Å⁻¹.", "The search can still miss a lower structure. In 91 settled defects of a random sample, twelve further random starting structures at each charge that they held lowered the least energy at some Fermi level by over 0.1 eV in 11, in r²SCAN's first supercell. The median of those falls was 0.4 eV (17% of the gap), and the largest 1.9 eV. Counting unstable charges too, 27 of 424 states fell by over 0.1 eV. This record's values include no such further random structures.", "At a charge of +1 and 0, the stage with random starts replaced the search's earlier state, for a gain of under 0.5 eV. That earlier state may not have gone on to any larger supercell or hybrid, where it could be the lower. ", "To scale any error here, 0.1 eV is 11% of this crystal's gap in HSE06. The tests and other runs of ours that the methods' notes cite mostly used earlier builds of the programs."], "on r²SCAN+rVV10": ["Aligned by the mean electrostatic potential, HSE06's valence-band top lies 0.20 eV below r²SCAN+rVV10's, and its conduction-band bottom 0.18 eV above r²SCAN+rVV10's, whose gap is 0.50 eV with the supercell's settings. Unless it is said below, a deep level stays put while those edges move, so its depth changes by that edge's shift.", "With r²SCAN+rVV10, VASP also relaxed the states that are stable or nearly so in a larger supercell, of 128 atoms whose images lie 17.3 Å apart, and corrected them likewise. That changed their energies by +0.07 eV at +2, +0.17 eV at +1, +0.27 eV at 0, +0.27 eV at −1 and +0.27 eV at −2. In that cell they and the perfect crystal were last relaxed with four k-points in place of one, which by itself changed their energies by up to 0.23 eV. The results include those changes, while the structures are the first cell's. Any other charge takes the change of the nearest one that was repeated. Counting from the valence-band top, the first cell alone gave (+2/0) at 0.66 eV; (0/−2) at 0.83 eV. A still larger cell might move (+2/0) by up to as much again, either way.", "The level (+2/0) takes more than one electron at once (negative U), and there the charge +1 lies 0.11 eV higher by a hydrogen-like estimate. The level (0/−2) takes more than one electron at once, but there the charge −1 lies 0.04 eV higher, so near that a negative U isn't shown.", "At a charge of +2, it has 4 Sb at 2.66 Å and 1 Ga at 2.72 Å, and one Ga atom has moved 2.7 Å away from it. At a charge of 0, it has 4 Ga at 2.51 to 2.82 Å and 3 Sb at 2.61 to 2.65 Å, and one Ga atom has moved 1.3 Å towards it. At a charge of −2, it has 4 Ga at 2.36 to 2.43 Å, and one Sb atom has moved 4.2 Å away from it, and two Sb have formed a bond of 2.91 Å.", "The level (0/−2) lies inside r²SCAN's own conduction band, and would leave the gap if it moved with that edge to HSE06's.", "The chemical potentials rest on energies at 0 K in r²SCAN+rVV10, by our DFT code, of the elements, the host and any competing phases, each relaxed within its symmetry and searched for lower magnetic states in small cells. Those phases were picked from lists of known and predicted crystals by earlier calculations and learned potentials' estimates, so one may have been missed. Unmeasured cells that seem to be only the host with a little of the guest weren't counted."], "on HSE06": ["Our DFT code then relaxed the perfect cell and eight of the defect's structures in HSE06, on the same lattice but without dispersion forces. The perfect cell's atoms hardly moved. The valence-band top is the perfect cell's highest level, moved by HSE06's step from its k-point to the true top, and the gap of 0.9 eV is HSE06's by our DFT code.", "At each structure's end our DFT code searched for a lower electronic state, with the net spin free. The atoms were held in that search, so it can miss a state that is lower only once they have moved. For the states that count it found none more than 0.03 eV lower.", "Last, this hybrid relaxed the defect straight from each supplied structure. At +2 and −2 that gave the state that counts, whose gain on relaxing is from there.", "With r²SCAN+rVV10, VASP also relaxed the states that are stable or nearly so in a larger supercell, of 128 atoms whose images lie 17.3 Å apart, and corrected them likewise. That changed their energies by +0.07 eV at +2, +0.17 eV at +1, +0.27 eV at 0, +0.27 eV at −1 and +0.27 eV at −2. In that cell they and the perfect crystal were last relaxed with four k-points in place of one, which by itself changed their energies by up to 0.23 eV. HSE06 wasn't run in that cell, and its energies at those charges are given the same changes. A still larger cell might move a level by up to as much again, either way. Any other charge takes the change of the nearest one that was repeated.", "As the Fermi level rises through the gap, the defect's charge goes from +2 to 0, then −2. (+2/0) lies 0.79 eV above the valence-band top and 0.09 eV below the conduction-band bottom. It takes more than one electron at once, but there the charge +1 lies 0.08 eV higher by a hydrogen-like estimate, so near that a negative U isn't shown. (0/−2) lies 0.85 eV above the valence-band top and 0.03 eV below the conduction-band bottom. It takes more than one electron at once, but there the charge −1 lies 0.06 eV higher, so near that a negative U isn't shown.", "Counting from the valence-band top, the study from r²SCAN+rVV10's energies, in the same gap, has (+2/0) at 0.76 eV; (0/−2) at 0.83 eV.", "At a charge of +2, it has 4 Sb at 2.63 to 2.65 Å and 1 Ga at 2.73 Å, and one Ga atom has moved 2.7 Å away from it. At a charge of 0, it has 4 Ga at 2.52 to 2.82 Å and 3 Sb at 2.60 to 2.64 Å, and one Ga atom has moved 1.3 Å towards it. At a charge of −2, it has 4 Ga at 2.37 to 2.43 Å, and one Sb atom has moved 4.2 Å away from it, and two Sb have formed a bond of 2.90 Å.", "The defect's own relaxation in HSE06 gained 0.01 eV at +2, 0.02 eV at +1, 0.01 eV at 0, 0.01 eV at −1 and 0.01 eV at −2."], "on DD-RSH-CAM": ["Our DFT code then relaxed the perfect cell and eight of the defect's structures in DD-RSH-CAM, on the same lattice but without dispersion forces. The perfect cell's atoms hardly moved. The valence-band top is the perfect cell's highest level, moved by DD-RSH-CAM's step from its k-point to the true top, and the gap of 1.0 eV is DD-RSH-CAM's by our DFT code. DD-RSH-CAM's share of exact exchange falls from 100% at short range to 7% at long range, which is the inverse of the crystal's electronic permittivity, and is half way between at 0.4 Å.", "At each structure's end our DFT code searched for a lower electronic state, with the net spin free. The atoms were held in that search, so it can miss a state that is lower only once they have moved. For the states that count it found none more than 0.03 eV lower.", "Last, this hybrid relaxed the defect straight from each supplied structure. At +2 and −2 that gave the state that counts, whose gain on relaxing is from there.", "With r²SCAN+rVV10, VASP also relaxed the states that are stable or nearly so in a larger supercell, of 128 atoms whose images lie 17.3 Å apart, and corrected them likewise. That changed their energies by +0.07 eV at +2, +0.17 eV at +1, +0.27 eV at 0, +0.27 eV at −1 and +0.27 eV at −2. In that cell they and the perfect crystal were last relaxed with four k-points in place of one, which by itself changed their energies by up to 0.23 eV. DD-RSH-CAM wasn't run in that cell, and its energies at those charges are given the same changes. A still larger cell might move a level by up to as much again, either way. Any other charge takes the change of the nearest one that was repeated.", "As the Fermi level rises through the gap, the defect's charge goes from +2 to 0, then −2. (+2/0) lies 0.74 eV above the valence-band top and 0.27 eV below the conduction-band bottom. It takes more than one electron at once (negative U), and there the charge +1 lies 0.15 eV higher. (0/−2) lies 0.86 eV above the valence-band top and 0.15 eV below the conduction-band bottom. It takes more than one electron at once, but there the charge −1 lies 0.10 eV higher, so near that a negative U isn't shown.", "Counting from the valence-band top, the study from r²SCAN+rVV10's energies, in HSE06's gap of 0.9 eV, has (+2/0) at 0.76 eV; (0/−2) at 0.83 eV. That puts (+2/0) 0.12 eV and (0/−2) 0.05 eV below HSE06's conduction-band bottom.", "At a charge of +2, it has 4 Sb at 2.62 to 2.65 Å and 1 Ga at 2.73 Å, and one Ga atom has moved 2.7 Å away from it. At a charge of 0, it has 4 Ga at 2.52 to 2.82 Å and 3 Sb at 2.60 to 2.64 Å, and one Ga atom has moved 1.3 Å towards it. At a charge of −2, it has 4 Ga at 2.37 to 2.43 Å, and one Sb atom has moved 4.2 Å away from it, and two Sb have formed a bond of 2.91 Å.", "The defect's own relaxation in DD-RSH-CAM gained 0.02 eV at +2, 0.02 eV at +1, 0.02 eV at 0, 0.01 eV at −1 and 0.01 eV at −2.", "The following capture's numbers are only for information, and aren't settled, since one of its two states isn't counted as stable. At a charge of 0 the defect can capture a hole from the valence-band top, which frees 0.59 eV. The atoms then move, by 11.9 amu^½ Å in mass-weighted distance, and give 0.45 eV to phonons, so the emission peaks at 0.14 eV. By the forces that set off that motion, the phonons' mean energy is 10 meV, and so the Huang–Rhys factor is 44. That makes the band 0.16 eV wide at half its height in the cold, and 0.36 eV at 300 K. The two states' parabolas cross 0.01 eV up, which is the classical barrier to capture without light. Any error in DD-RSH-CAM's gap passes into these energies. This capture is at the level (+1/0), 0.59 eV above the valence-band top and 0.42 eV below the conduction-band bottom. That isn't among the levels above, since the state at a charge of +1 misses being stable by 0.15 eV where it comes nearest. In that state, with one unpaired electron and 31% of the atoms' spin on one Si, it has 4 Ga at 2.65 to 3.03 Å and 3 Sb at 2.70 to 2.85 Å."]}, "run_times": ["HSE06 single point, with a search for lower states, in our DFT code (54 atoms): 175 s on 8 vCPUs (AMD EPYC).", "HSE06 relaxation, with a search for lower states, in our DFT code, 7 runs (54 to 55 atoms): 77 to 1,884 s each on 8 vCPUs (AMD EPYC, Intel Xeon).", "HSE06 band edges of the host in our DFT code (2 atoms): 7 s on 16 vCPUs (AMD EPYC).", "DD-RSH-CAM single point, with a search for lower states, in our DFT code, 2 runs (54 to 55 atoms): 216 to 755 s each on 8 vCPUs (AMD EPYC, Intel Xeon).", "DD-RSH-CAM relaxation, with a search for lower states, in our DFT code, 8 runs (54 to 55 atoms): 134 to 3,776 s each on 8 vCPUs (AMD EPYC, Intel Xeon).", "DD-RSH-CAM band edges of the host in our DFT code (2 atoms): 6 s on 16 vCPUs (AMD EPYC).", "HSE06 relaxation, with a search for lower states, in our DFT code, 2 runs (55 atoms): 13 s each on one H100.", "DD-RSH-CAM relaxation, with a search for lower states, in our DFT code, 2 runs (55 atoms): 18 to 19 s each on one H100.", "HSE06 single point of a reference in our DFT code (2 atoms): 7 s on 8 vCPUs (AMD EPYC).", "r²SCAN+rVV10 single point, with a search for lower states, in our DFT code, 4 runs (54 to 55 atoms): 44 to 100 s each on 8 vCPUs (AMD EPYC, AMD EPYC 9755, Intel Xeon).", "r²SCAN+rVV10 single point of a reference in our DFT code (2 atoms): 5 s on 8 vCPUs (AMD EPYC).", "G₀W₀ of the host in our DFT code (2 atoms): 26 s on 16 vCPUs (Intel Xeon).", "G₀W₀ of a doped supercell in our DFT code, 2 runs (55 atoms): 88 to 179 s each on 16 vCPUs (AMD EPYC 9755, Intel Xeon)."]}